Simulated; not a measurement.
{"material": "amorphous Si₇₂Zr₂₃P₅ oxide", "nominal_atomic_percent": {"O": 66.94, "P": 1.65, "Si": 23.8, "Zr": 7.6}, "how_its_cells_were_made": "The learned potential PET-MAD-S 1.6 cooled 6 melts of about 101 atoms (starting temperature 3800 to 4500 K) at 85 to 98 K/ps, with its pressure corrected to DFT's, to 45% of their starting temperature, and then to 300 K in a few ps. VASP, in r²SCAN+rVV10 without spin, then relaxed each glass's atoms and volume at 0 K. Springs kept the hot anions from pairing. So fast a quench leaves more disorder than a real glass has, and the composition may really crystallise or unmix.", "cell": "Number 2 of 6. One cell's values scatter about the glass's.", "atoms_in_the_cell": {"O": 69, "P": 2, "Si": 24, "Zr": 8}, "structure": {"method": "A learned potential's quench, last relaxed in r²SCAN+rVV10 by our DFT code.", "cubic_cell_side_angstrom": 11.478, "positions_angstrom": {"O": [[2.53, 9.03, 11.34], [1.18, 8.11, 7.09], [10.97, 2.64, 3.71], [8.39, 2.08, 5.53], [7.77, 10.13, 5.42], [4.14, 11.36, 5.27], [5.32, 10.09, 2.37], [4.91, 8.69, 4.31], [2.25, 10.49, 7.05], [2.41, 2.94, 7.8], [8.24, 1.3, 10.78], [1.31, 5.53, 6.96], [6.55, 0.44, 8.85], [0.19, 10.89, 1.28], [4.93, 2.67, 8.71], [4.1, 7.55, 2.01], [4.12, 0.33, 8.0], [10.24, 6.72, 3.33], [2.36, 0.98, 10.35], [8.68, 9.64, 8.84], [2.72, 9.49, 2.71], [6.46, 0.76, 4.11], [6.78, 7.28, 1.19], [10.25, 3.78, 1.29], [10.97, 10.21, 6.9], [10.82, 0.07, 4.43], [2.58, 5.9, 0.3], [9.8, 10.53, 11.03], [6.58, 3.42, 4.55], [3.78, 8.91, 8.86], [3.27, 6.91, 5.94], [7.8, 5.0, 0.7], [3.41, 4.49, 9.77], [8.26, 5.46, 5.97], [9.6, 7.87, 5.78], [11.25, 3.52, 7.53], [10.25, 9.37, 3.36], [7.98, 7.25, 7.79], [10.82, 4.91, 5.3], [11.33, 1.02, 10.91], [0.46, 8.16, 1.97], [0.51, 1.31, 8.57], [9.29, 8.05, 1.25], [0.56, 4.88, 2.95], [3.71, 3.52, 0.78], [5.23, 5.47, 11.48], [9.62, 0.78, 1.37], [1.05, 9.52, 4.96], [7.88, 2.65, 1.71], [8.73, 4.6, 3.16], [1.04, 10.57, 9.65], [8.22, 7.44, 10.39], [5.03, 9.69, 6.82], [1.21, 2.72, 1.66], [10.23, 6.0, 7.58], [7.37, 9.58, 0.06], [1.57, 0.84, 3.55], [6.8, 0.39, 1.24], [6.33, 8.78, 9.05], [4.78, 10.85, 11.25], [4.06, 3.54, 3.67], [0.82, 1.81, 5.92], [5.93, 5.09, 2.55], [5.28, 5.58, 5.04], [5.32, 7.1, 7.37], [1.03, 6.8, 4.7], [4.19, 4.73, 7.25], [4.21, 0.88, 1.83], [5.97, 1.64, 6.55]], "P": [[10.58, 11.46, 0.42], [0.98, 0.59, 9.87]], "Si": [[3.72, 3.71, 8.41], [0.95, 9.64, 6.57], [0.95, 2.39, 7.43], [5.27, 11.31, 1.24], [0.29, 1.37, 4.44], [6.37, 5.72, 1.12], [3.72, 4.84, 11.33], [5.48, 1.3, 8.06], [5.39, 4.42, 3.92], [3.79, 10.84, 6.73], [11.29, 5.01, 6.94], [8.08, 1.3, 0.89], [5.1, 8.55, 8.03], [7.92, 8.11, 0.38], [10.37, 8.06, 2.42], [11.47, 3.47, 2.32], [4.25, 8.9, 2.87], [9.01, 6.7, 6.71], [11.4, 5.88, 4.04], [1.71, 6.91, 6.18], [4.56, 6.05, 6.4], [6.8, 1.87, 5.19], [8.68, 4.05, 1.64], [7.89, 8.24, 9.02]], "Zr": [[9.71, 9.85, 5.35], [7.79, 10.91, 10.09], [8.83, 3.92, 4.94], [0.88, 10.31, 3.17], [3.12, 2.42, 2.27], [2.3, 7.65, 1.16], [3.19, 10.34, 10.12], [5.9, 10.39, 4.75]]}}, "density": {"method": "The volume that VASP's r²SCAN+rVV10 gave after the learned potential's quench.", "known_error": "It was 4% from the measured density (root mean square) in 45 oxide glasses and dense films.", "g_per_cm3": 2.82}, "thermal_conductivity": {"method": "Calculated by the harmonic theory of Allen and Feldman, in r²SCAN+rVV10 without spin, by our plane-wave PAW DFT code. That relaxed the cell's atoms again at its volume, to 0.003 eV/Å, and found its force constants by perturbation theory, at 500 eV and Γ. They were interpolated to 4×4×4 wavevectors, with the long-ranged forces of the Born charges. A mode's diffusivity sums its couplings to the others by the heat flux, and we gave that sum's delta function a Gaussian's standard deviation of 1.4 meV, which is four spacings of the lower half of the modes. The modes have Bose–Einstein statistics, and the structure is frozen at every temperature. Anharmonicity, the long free paths of sound waves, any electrons' heat and a film's interfaces are left out.", "known_error": "It usually reads low, and it failed its check on films. For about 55 bulk oxide glasses at room temperature, it gave a median 0.8 of the measured value, and 0.65 to 1.1 for eight in ten. About a quarter of those were measured as diffusivities, which we multiplied by our own heat capacities. For 19 oxide and nitride films the median was 0.8 too, but that range was 0.5 to 1.6, and it predicted the changes between one laboratory's films no better than assuming none. In–Zn and In–Ga–Zn oxides read 0.45 to 0.75, and no oxide of Hf or Zr could be checked. Other temperatures are nearly unchecked, and the cold values can be much lower still, as Si₃N₄'s was at 100 K.", "at_300_k_w_per_m_k": 0.761, "along_x_y_and_z_at_300_k_w_per_m_k": [0.758, 0.813, 0.711], "by_temperature_w_per_m_k": {"100 K": 0.412, "150 K": 0.552, "200 K": 0.645, "250 K": 0.711, "300 K": 0.761, "400 K": 0.83, "500 K": 0.875, "600 K": 0.904}}, "dielectric_response": {"method": "Perturbation theory in r²SCAN+rVV10 by our DFT code, on a shifted 2×2×2 mesh, with the ions' part from the harmonic modes at Γ. One soft mode can dominate that part in a cell.", "known_error": "These weren't themselves checked against measurements. In 356 oxide cells both constants were a median 2% above those of a method in VASP, whose static constant erred by about 25% against measured oxides. That one was 1.6 to 1.8 times too high for five of nine films with much La or Zr, and only 0.4 to 0.6 of the four highest measured constants, those of Nb₂O₅, SrTa₂O₆, LaLuO₃ and a bismuth borate.", "electronic_dielectric_constant": 2.55, "static_dielectric_constant": 6.2, "mean_born_charges_e": {"O": -1.78, "P": 3.56, "Si": 3.35, "Zr": 4.39}}, "run_times": ["r²SCAN+rVV10 relaxation, perturbation theory with a field and Allen–Feldman sums in our DFT code (103 atoms): 522 s on 16 vCPUs (AMD EPYC)."]}